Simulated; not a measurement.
{"formula": "P4O10", "space_group": "I-43m", "property": "relaxed structure and ground state", "method": {"name": "HSEsol", "program": "dft", "in_general": "The crystal is relaxed with density functional theory in a plane-wave PAW code, using HSEsol, a hybrid of PBEsol with a quarter of exact exchange at short range, with spin. DFT starts from a learned potential's guess (PET-MAD or PET-OMat) where that lies near the starting structure, and from the starting structure too where the guess goes far. A few collinear magnetic orders are tried wherever a moment survives, and the relaxation keeps the starting symmetry unless such an order lowers it. All this is at 0 K, for perfectly ordered crystals, without zero-point energy, spin–orbit coupling, a Hubbard U or long-range dispersion forces. Here r²SCAN relaxes each crystal first and searches its magnetic orders. HSEsol then relaxes it again on a coarser k-mesh, and its energy is corrected to the usual mesh by the change that r²SCAN shows between the two. In HSE06, where we tested it, that leaves an error of about 2 meV per atom in an insulator, and up to 20 in a metal. Where both functionals give a crystal no moments and a gap of over 0.15 eV, and r²SCAN shows that the coarser mesh displaces its structure, that is corrected in the same way.", "caveats": ["HSEsol keeps HSE06's screening length, which HSE06's authors chose partly by its agreement with 13 solids' measured band gaps, and this crystal may have been among them."]}, "notes": ["Its formula, as written here, counts as 2 formula units."], "values": {"volume_Å3_per_atom": 17.41, "density_g_per_cm3": 1.93, "formation_energy_eV_per_atom": -2.104, "band_gap_eV": 7.92, "least_direct_gap_eV": 8.06, "magnetic_order": "none"}, "structure": {"cell": {"a": 7.87}, "sites": [["P", "8c", 0.1255, 0.1255, 0.1255], ["O", "8c", 0.2305, 0.2305, 0.2305], ["O", "12e", 0.2222, 0, 0]], "relaxed_in": "HSEsol", "starting_structure": "a measured one from the Crystallography Open Database", "before_relaxation": {"space_group": "R3c", "cell": {"a": 10.229, "c": 13.526}, "sites": [["P", "6a", 0, 0, 0], ["P", "18b", 0.0152, 0.1641, 0.1688], ["O", "6a", 0, 0, 0.3883], ["O", "18b", 0.0169, 0.1468, 0.0515], ["O", "18b", 0.0275, 0.2974, 0.207], ["O", "18b", 0.1417, 0.0169, 0.7004]]}}, "measured": ["The calculation began from the structure of COD 2310555 (Cruickshank, Acta Crystallographica 17, 677, 1964)."], "notes_on_the_results": {"notes": ["Relaxed P₄O₁₀ (its formula unit is taken as P₂O₅): space group I-43m, 14 atoms in the primitive cell, 17.41 Å³ per atom, 1.93 g/cm³", "The crystal began in space group R3c with 28 atoms in the primitive cell, and ended within 0.03 Å of this higher symmetry.", "Neighbours: P has 4 O (1 at 1.43 and 3 at 1.59 Å). O1 has 1 P at 1.43 Å. O2 has 2 P at 1.59 Å (123° apart).", "The strongest bonds, judged by their lengths, form separate P₄O₁₀ groups, and the shortest contact between those is O–O at 3.02 Å.", "DFT ends in this structure both from the starting structure and from a learned potential's guess. Those two relaxations were in r²SCAN, from whose result HSEsol went on.", "Formation energy: −2.104 eV per atom, from black P (space group Cmce; measured enthalpies usually start from red P or else from white P, which lies higher) and O₂ molecules.", "Magnetism: no moments.", "r²SCAN had relaxed the crystal to 17.31 Å³ per atom.", "The first relaxation, in r²SCAN, raised the starting structure's symmetry, so HSEsol began with the higher symmetry.", "Band gap (HSEsol): 7.92 eV, indirect, from H to Γ. The least direct gap is 8.06 eV, at Γ. On this structure r²SCAN's gap is 6.80 eV, and its least direct gap is 6.93 eV."]}, "run_times": {"this_calculation": ["r²SCAN single point, 4 runs: from 19 s (14 atoms, 6×6×6 k-mesh) to 41 s (28 atoms, 3×3×3 k-mesh, spin-polarised) on 4 vCPUs (Intel Xeon), summing to 2.0 min.", "r²SCAN single point (28 atoms, 108 k-points): 10 s on 16 vCPUs (Intel Xeon).", "r²SCAN relaxation, 6 runs (28 atoms): from 6 s (3×3×3 k-mesh, 2 steps) to 42 s (3×3×3 k-mesh, 17 steps) on 16 vCPUs (AMD EPYC), summing to 92 s.", "HSEsol relaxation (28 atoms, 2×2×2 k-mesh, 7 steps): 2.6 min on 16 vCPUs (AMD EPYC).", "r²SCAN single point with band energies, 2 runs (14 atoms, 32 k-points): 14 s (bands at 4 k-points) and 18 s (bands at 19 k-points) on 4 vCPUs (Intel Xeon).", "HSEsol single point with band energies, 2 runs (14 atoms, 3×3×3 k-mesh, bands at 1 k-point): 10 to 12 s each on 16 vCPUs.", "Together these used 86 vCPU-minutes."]}}